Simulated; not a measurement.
{"material": "amorphous La₁O₁.₂₉N₀.₁₄ on monolayer MoS₂", "family": "amorphous insulators on monolayer channels", "design": {"channel": "MoS2", "host": "La", "guest": null, "share": 0.2, "nitrogen": 0.1}, "what": "one periodic stack of partly crystallised La₁O₁.₂₉N₀.₁₄ and monolayer MoS₂, with two interfaces", "formula": "La40Mo12H8N6O55S24", "method": "A stack is periodic, with one perfect trigonal prismatic sheet of 12 formula units between the two faces of a film of the insulator. The film was melted and quenched alone by the learned potential PET-MAD, with every mass set to 25 u, and four hydrogens on each face, which extra anions balance (two H₂O in an oxide). Restraints kept it within 21 Å, the anions apart, and each hydrogen on an anion near its face. That potential, with D3's dispersion, laid the sheet on the film and set the stack's height. Then r²SCAN+rVV10 relaxed its atoms for up to about eight steps at Γ, and r²SCAN at one other k-point lined up the sheet and the film's middle by the potentials at their atoms. The insulator's edges are medians over 6 cells of the glass alone, which PET-MAD quenched and r²SCAN relaxed. They are from PBE0 with 1/ε∞ of exact exchange, in one snapshot of PET-MAD's zero-point and 300 K vibrations. The sheet is cut from the 2H crystal, as r²SCAN+rVV10 relaxes that. Its edges are the free sheet's in HSE06, each moved as spin–orbit coupling moves r²SCAN's. The code is our DFT code, but for the crystal, the spin–orbit shifts and the glass's ε∞, which are VASP's.", "check_against_measurements": {"summary": "This method failed its check, against 20 barriers for holes by photoemission on MoS₂ and WS₂ of one or more layers. A change of insulator was 1.31 eV off (root mean square), where 0.5 was allowed and predicting no change gives 1.28. The values were 1.0 eV off, and the worst, one each of TiO₂ and ZnO, 2.5 eV. Three changes of channel on silica were 0.95 eV off, against 0.57. Six conduction edges by internal photoemission were from 0.4 eV too low to 1.4 eV too high. These figures are from before hydrogen was tethered to the anions in the melt. The channel's gap, which the barrier for electrons subtracts, is unchecked, as are the density, the permittivity and the bonds.", "properties": {}}, "caveats": ["The barriers rest on the dipoles of the film's faces, which the potential and the assumed amount of hydrogen set, and the standard errors leave that out. The potential feels no long-range field, and nothing keeps a film unpolarised. So a stack's barriers are for the film's middle, between faces whose own can differ by 2 eV. An insulator that is grown on a sheet may meet it quite differently, and its screening of the sheet's gap isn't included.", "A stack has a gap if r²SCAN gives it over 0.3 eV at its one k-point. The others are averaged in, and the mean is unsound if they are the majority.", "By our own rule, a cell is partly crystallised if its cations' strongest Bragg peak is over half a perfect crystal's. Glassy ones have 0.15 to 0.4 of it, and some lie between.", "The hybrid's gaps of these glasses can miss those of real films by about 2 eV either way. Silica's is 9.9 eV against a measured 8.9 (Afanas'ev and Stesmans, 2000).", "The quick quench leaves defects in some films, such as molecules of water, or silicon with under four anions."], "this_stack": {"electron_barrier_ev": null, "hole_barrier_ev": null, "r2scan_gap_at_one_k_point_ev": 0.05}, "mean_of_all_stacks": {"electron_barrier_ev": null, "hole_barrier_ev": null, "percent_with_a_gap": 0.0}, "partly_crystallised": true, "strongest_bragg_peak_of_the_cations": 0.506, "closest_pair_across_without_hydrogen": {"atoms": "S–N", "angstrom": 2.91}, "hydrogens_on_no_anion": 0, "oxygens_with_two_or_more_hydrogens": 0, "quench_ps": 15.3, "structure_from_learned_potential": {"lattice_angstrom": [[11.0, 0.0, 0.0], [-5.5, 9.526, 0.0], [0.0, 0.0, 25.56]], "sites_fractional": [["Mo", 0.154, 0.668, 0.057], ["S", 0.821, 0.335, 0.9984], ["S", 0.8194, 0.333, 0.1172], ["Mo", 0.3195, 0.9998, 0.0573], ["S", 0.9866, 0.667, 0.9962], ["S", 0.9877, 0.671, 0.1168], ["Mo", 0.1521, 0.1667, 0.0564], ["S", 0.8185, 0.8339, 0.9955], ["S", 0.8201, 0.8347, 0.1172], ["Mo", 0.3192, 0.5014, 0.0567], ["S", 0.986, 0.1672, 0.9958], ["S", 0.9864, 0.1676, 0.1174], ["Mo", 0.4859, 0.8346, 0.0571], ["S", 0.1528, 0.501, 0.9956], ["S", 0.1514, 0.4999, 0.1175], ["Mo", 0.4851, 0.332, 0.0576], ["S", 0.155, 0.0023, 0.9954], ["S", 0.1523, 0.001, 0.1174], ["Mo", 0.6518, 0.6682, 0.0566], ["S", 0.32, 0.3338, 0.9958], ["S", 0.3184, 0.3335, 0.1175], ["Mo", 0.8191, 0.001, 0.0568], ["S", 0.4858, 0.6684, 0.9958], ["S", 0.4867, 0.6682, 0.1178], ["Mo", 0.6516, 0.1651, 0.0578], ["S", 0.32, 0.8345, 0.996], ["S", 0.3194, 0.834, 0.1183], ["Mo", 0.8195, 0.5018, 0.0573], ["S", 0.4864, 0.1668, 0.9971], ["S", 0.4858, 0.1661, 0.1187], ["Mo", 0.987, 0.8357, 0.0559], ["S", 0.65, 0.5, 0.997], ["S", 0.6513, 0.5006, 0.1175], ["Mo", 0.9878, 0.3336, 0.0568], ["S", 0.653, 0.0012, 0.996], ["S", 0.6532, 0.0001, 0.1182], ["La", 0.8205, 0.4801, 0.7209], ["La", 0.852, 0.2023, 0.7721], ["O", 0.9282, 0.8347, 0.5454], ["La", 0.023, 0.5563, 0.8467], ["O", 0.9011, 0.5074, 0.3642], ["La", 0.1042, 0.6688, 0.5653], ["La", 0.7186, 0.239, 0.8886], ["O", 0.7522, 0.9653, 0.7468], ["La", 0.1584, 0.2929, 0.6501], ["La", 0.126, 0.3226, 0.5062], ["N", 0.1408, 0.4672, 0.4353], ["La", 0.7611, 0.9772, 0.4236], ["O", 0.3659, 0.5029, 0.6462], ["La", 0.1307, 0.9976, 0.3094], ["O", 0.0476, 0.3711, 0.2859], ["N", 0.9228, 0.5122, 0.2261], ["O", 0.6069, 0.8832, 0.3488], ["La", 0.484, 0.6739, 0.3004], ["La", 0.8664, 0.0075, 0.5697], ["La", 0.2349, 0.7987, 0.7199], ["O", 0.5177, 0.5637, 0.3674], ["O", 0.9863, 0.7532, 0.291], ["O", 0.9476, 0.7773, 0.4227], ["O", 0.3037, 0.5812, 0.23], ["O", 0.0432, 0.5927, 0.7593], ["O", 0.0218, 0.0726, 0.2452], ["O", 0.0662, 0.2414, 0.7342], ["O", 0.3348, 0.738, 0.5652], ["O", 0.6302, 0.7782, 0.4828], ["O", 0.3508, 0.8076, 0.4416], ["O", 0.587, 0.2208, 0.3577], ["O", 0.2818, 0.636, 0.8524], ["O", 0.7929, 0.497, 0.8899], ["O", 0.6649, 0.0247, 0.5817], ["N", 0.614, 0.4172, 0.4468], ["La", 0.5982, 0.9559, 0.6745], ["La", 0.0958, 0.6515, 0.422], ["O", 0.098, 0.8065, 0.8758], ["O", 0.736, 0.2283, 0.6874], ["O", 0.3052, 0.9137, 0.2799], ["La", 0.4359, 0.3096, 0.3745], ["La", 0.8161, 0.6484, 0.2228], ["O", 0.1732, 0.9654, 0.7541], ["O", 0.2499, 0.2536, 0.435], ["O", 0.6905, 0.4864, 0.2861], ["La", 0.417, 0.1741, 0.7276], ["La", 0.8431, 0.7081, 0.6231], ["O", 0.364, 0.4904, 0.5133], ["La", 0.488, 0.6551, 0.5775], ["O", 0.0031, 0.0147, 0.6435], ["La", 0.2349, 0.0233, 0.606], ["O", 0.8413, 0.1946, 0.3654], ["La", 0.7526, 0.2745, 0.598], ["La", 0.9645, 0.9533, 0.7297], ["O", 0.7576, 0.3504, 0.8039], ["O", 0.6208, 0.0727, 0.4486], ["La", 0.1328, 0.641, 0.276], ["O", 0.8716, 0.5062, 0.6267], ["La", 0.5657, 0.4198, 0.8301], ["N", 0.0063, 0.3341, 0.8407], ["La", 0.8128, 0.0072, 0.2877], ["La", 0.5469, 0.6107, 0.7106], ["O", 0.9404, 0.5547, 0.4949], ["La", 0.508, 0.8154, 0.8085], ["N", 0.3326, 0.252, 0.8099], ["N", 0.4381, 0.7589, 0.7229], ["O", 0.1013, 0.7898, 0.6373], ["La", 0.4628, 0.9563, 0.5192], ["La", 0.0849, 0.2931, 0.3693], ["O", 0.2703, 0.0282, 0.3855], ["O", 0.7228, 0.7666, 0.2762], ["O", 0.3053, 0.2101, 0.6636], ["O", 0.5151, 0.1776, 0.5582], ["La", 0.46, 0.3361, 0.5214], ["O", 0.6811, 0.1047, 0.247], ["La", 0.7751, 0.6487, 0.4885], ["O", 0.9607, 0.0187, 0.3591], ["O", 0.2079, 0.1746, 0.5463], ["La", 0.2223, 0.387, 0.8048], ["O", 0.8204, 0.7044, 0.7143], ["La", 0.785, 0.3311, 0.2936], ["O", 0.3979, 0.996, 0.6688], ["La", 0.4024, 0.6256, 0.4358], ["O", 0.409, 0.9595, 0.7926], ["O", 0.6769, 0.7935, 0.6357], ["O", 0.7087, 0.032, 0.8531], ["O", 0.2928, 0.6758, 0.3429], ["O", 0.9494, 0.0888, 0.4806], ["La", 0.4458, 0.967, 0.3691], ["La", 0.7869, 0.6472, 0.3523], ["La", 0.7544, 0.3157, 0.4286], ["O", 0.5859, 0.4181, 0.7357], ["O", 0.9732, 0.2662, 0.5838], ["O", 0.5126, 0.2042, 0.8767], ["La", 0.1629, 0.305, 0.2325], ["O", 0.2564, 0.2708, 0.3074], ["La", 0.2893, 0.0316, 0.8456], ["O", 0.2184, 0.9011, 0.5232], ["O", 0.4987, 0.5856, 0.8016], ["La", 0.1223, 0.0067, 0.4627], ["O", 0.6401, 0.5486, 0.5653], ["H", 0.3672, 0.9606, 0.251], ["H", 0.9397, 0.4583, 0.1973], ["H", 0.3356, 0.614, 0.1948], ["H", 0.6576, 0.0928, 0.2103], ["H", 0.7804, 0.0209, 0.8703], ["H", 0.7985, 0.5426, 0.9227], ["H", 0.0522, 0.804, 0.9082], ["H", 0.2969, 0.6321, 0.8894]]}, "structure_after_r2scan": {"lattice_angstrom": [[11.0, 0.0, 0.0], [-5.5, 9.526, 0.0], [0.0, 0.0, 25.56]], "sites_fractional": [["Mo", 0.13, 0.7037, 0.0546], ["S", 0.7953, 0.3706, 0.9965], ["S", 0.7953, 0.3722, 0.1169], ["Mo", 0.2951, 0.0381, 0.0549], ["S", 0.9623, 0.7052, 0.9945], ["S", 0.9654, 0.706, 0.115], ["Mo", 0.1279, 0.2042, 0.0544], ["S", 0.7961, 0.873, 0.9937], ["S", 0.7957, 0.8704, 0.1163], ["Mo", 0.2942, 0.5384, 0.0537], ["S", 0.961, 0.2046, 0.9942], ["S", 0.963, 0.2051, 0.1166], ["Mo", 0.4606, 0.8703, 0.0546], ["S", 0.1265, 0.5365, 0.993], ["S", 0.1294, 0.5384, 0.1162], ["Mo", 0.4617, 0.3691, 0.0548], ["S", 0.1291, 0.0383, 0.9933], ["S", 0.129, 0.0386, 0.1158], ["Mo", 0.6298, 0.7061, 0.0544], ["S", 0.2956, 0.3706, 0.9933], ["S", 0.2955, 0.3722, 0.1146], ["Mo", 0.7964, 0.038, 0.0557], ["S", 0.4624, 0.7051, 0.9931], ["S", 0.4619, 0.7044, 0.1146], ["Mo", 0.6272, 0.2041, 0.0558], ["S", 0.2956, 0.8717, 0.9936], ["S", 0.2954, 0.871, 0.1159], ["Mo", 0.7956, 0.5382, 0.0555], ["S", 0.4615, 0.2038, 0.9943], ["S", 0.4604, 0.2035, 0.1167], ["Mo", 0.9624, 0.873, 0.0545], ["S", 0.6283, 0.5374, 0.9941], ["S", 0.6268, 0.5377, 0.1154], ["Mo", 0.9629, 0.3716, 0.0558], ["S", 0.629, 0.038, 0.9947], ["S", 0.6274, 0.0364, 0.1161], ["La", 0.8313, 0.4582, 0.7208], ["La", 0.863, 0.1789, 0.7712], ["O", 0.9336, 0.8134, 0.5448], ["La", 0.0355, 0.5449, 0.8445], ["O", 0.93, 0.5171, 0.3586], ["La", 0.1068, 0.645, 0.5575], ["La", 0.7493, 0.2313, 0.8893], ["O", 0.7648, 0.9437, 0.7508], ["La", 0.1659, 0.2666, 0.6516], ["La", 0.1386, 0.3092, 0.5057], ["N", 0.1325, 0.4688, 0.4469], ["La", 0.7721, 0.9726, 0.4214], ["O", 0.3732, 0.477, 0.6435], ["La", 0.1347, 0.9982, 0.3109], ["O", 0.035, 0.3723, 0.2765], ["N", 0.9274, 0.5159, 0.2141], ["O", 0.5992, 0.8704, 0.3468], ["La", 0.4833, 0.6489, 0.3053], ["La", 0.8723, 0.9849, 0.5683], ["La", 0.2457, 0.771, 0.718], ["O", 0.5576, 0.5819, 0.3787], ["O", 0.9936, 0.7602, 0.2845], ["O", 0.9618, 0.7718, 0.4248], ["O", 0.3109, 0.5945, 0.2304], ["O", 0.0591, 0.561, 0.7581], ["O", 0.0379, 0.088, 0.2513], ["O", 0.0798, 0.2199, 0.7395], ["O", 0.3367, 0.709, 0.5511], ["O", 0.6326, 0.7826, 0.488], ["O", 0.3657, 0.8123, 0.4346], ["O", 0.6056, 0.2367, 0.3594], ["O", 0.2888, 0.6145, 0.8543], ["O", 0.8108, 0.4967, 0.89], ["O", 0.6651, 0.9917, 0.5845], ["N", 0.608, 0.3897, 0.4564], ["La", 0.6104, 0.9317, 0.6768], ["La", 0.1093, 0.6597, 0.4228], ["O", 0.1098, 0.7875, 0.8782], ["O", 0.7405, 0.2011, 0.6924], ["O", 0.3075, 0.9011, 0.2859], ["La", 0.4476, 0.32, 0.3824], ["La", 0.8132, 0.6473, 0.2209], ["O", 0.1872, 0.9452, 0.7555], ["O", 0.2285, 0.2546, 0.426], ["O", 0.7002, 0.495, 0.2849], ["La", 0.4322, 0.1464, 0.7254], ["La", 0.8514, 0.6848, 0.622], ["O", 0.3802, 0.4757, 0.5134], ["La", 0.4978, 0.6476, 0.5789], ["O", 0.0165, 0.9938, 0.6444], ["La", 0.2388, 0.9948, 0.6056], ["O", 0.8561, 0.1822, 0.3625], ["La", 0.7603, 0.2457, 0.6], ["La", 0.9727, 0.9235, 0.73], ["O", 0.7838, 0.3422, 0.8068], ["O", 0.6396, 0.0755, 0.4489], ["La", 0.1282, 0.6324, 0.2786], ["O", 0.8633, 0.4732, 0.6283], ["La", 0.5855, 0.4047, 0.831], ["N", 0.0119, 0.3103, 0.8501], ["La", 0.8074, 0.0016, 0.2861], ["La", 0.5511, 0.5805, 0.7101], ["O", 0.9257, 0.5414, 0.4928], ["La", 0.5201, 0.7906, 0.8087], ["N", 0.3424, 0.233, 0.8199], ["N", 0.4482, 0.7322, 0.7236], ["O", 0.1115, 0.7583, 0.6351], ["La", 0.4766, 0.9433, 0.5173], ["La", 0.1066, 0.3425, 0.3675], ["O", 0.2818, 0.0378, 0.3853], ["O", 0.7092, 0.7622, 0.2657], ["O", 0.3217, 0.1888, 0.6623], ["O", 0.5283, 0.1553, 0.5624], ["La", 0.4762, 0.3248, 0.5352], ["O", 0.662, 0.1006, 0.2524], ["La", 0.7696, 0.6362, 0.4857], ["O", 0.9218, 0.9422, 0.3517], ["O", 0.2191, 0.1537, 0.5439], ["La", 0.2287, 0.357, 0.8131], ["O", 0.8315, 0.6774, 0.7162], ["La", 0.7848, 0.3351, 0.2936], ["O", 0.4079, 0.9701, 0.6682], ["La", 0.4128, 0.6276, 0.4424], ["O", 0.4212, 0.9346, 0.7916], ["O", 0.6855, 0.7687, 0.6414], ["O", 0.7181, 0.0145, 0.8556], ["O", 0.2621, 0.6054, 0.3457], ["O", 0.9543, 0.0676, 0.4817], ["La", 0.469, 0.9864, 0.3683], ["La", 0.8145, 0.6754, 0.3505], ["La", 0.7697, 0.3204, 0.4331], ["O", 0.5929, 0.3901, 0.7388], ["O", 0.9814, 0.2405, 0.5861], ["O", 0.5368, 0.1858, 0.8765], ["La", 0.1759, 0.3191, 0.2331], ["O", 0.29, 0.333, 0.3073], ["La", 0.3047, 0.0067, 0.8447], ["O", 0.223, 0.8791, 0.5204], ["O", 0.5045, 0.5582, 0.8036], ["La", 0.1304, 0.9967, 0.4642], ["O", 0.6531, 0.5461, 0.5671], ["H", 0.3761, 0.9409, 0.2581], ["H", 0.9561, 0.4445, 0.2028], ["H", 0.3503, 0.638, 0.1971], ["H", 0.6279, 0.0838, 0.2169], ["H", 0.7932, 0.0002, 0.8678], ["H", 0.8212, 0.5529, 0.9203], ["H", 0.0413, 0.7796, 0.9035], ["H", 0.3056, 0.612, 0.8913]]}, "definitions": "The barrier for holes is the channel's valence edge less the insulator's, and that for electrons is the insulator's conduction edge less the channel's. By our own rule, the glass's valence edge passes over one filled level for every 20 anions, which in oxides usually puts it 0.2 to 0.7 eV under the highest, and with nitrogen can put it further. Its conduction edge passes over up to as many empty levels that are spread over fewer than ten atoms.", "notes_on_the_results": {"why_null": "Most of this design's stacks have no gap, so charge can cross their interfaces and pin the line-up. The mean barriers are left null, as are those of each stack with no gap."}, "run_times": ["r²SCAN and HSE06 on the channel in our DFT code, 2 runs (3 to 12 atoms): 8 to 30 s each on 16 vCPUs (AMD EPYC, Intel Xeon).", "melt, quench and vibrations of the glass with PET-MAD, 6 runs (90 atoms): 1,530 to 3,086 s each on 4 vCPUs (AMD EPYC).", "r²SCAN relaxation of the glass in our DFT code, 6 runs (90 atoms): 169 to 448 s each on 16 vCPUs (AMD EPYC, Intel Xeon).", "levels of the glass in our DFT code, once with HSE06 and twice with dielectric-dependent PBE0, 6 runs (90 atoms): 265 to 980 s each on 16 vCPUs (AMD EPYC, Intel Xeon).", "melt and quench of the film with PET-MAD, 16 runs (109 atoms): 1,573 to 3,059 s each on 4 vCPUs (AMD EPYC).", "relaxation of the sheet on the film with PET-MAD and D3, 16 runs (145 atoms): 234 to 602 s each on 4 vCPUs (AMD EPYC).", "r²SCAN+rVV10 relaxation of the stack in our DFT code, 16 runs (145 atoms): 86 to 331 s each on 16 vCPUs (AMD EPYC, Intel Xeon)."]}